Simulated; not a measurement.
{"formula": "NdP5O14", "space_group": "Pmna", "property": "refractive index and optical absorption", "method": {"name": "r²SCAN by independent particles, moved to HSE06's gap, without excitons, local fields, phonons or spin–orbit coupling", "program": "our DFT code", "known_error": "We have no test with 4f electrons held in the core, and in our tests on 54 other crystals with direct gaps over 1.2 eV, it missed the refractive index measured below the gap by 3% on average."}, "notes": ["The 4f electrons of Nd are held in the core, so every transition from or to them is missing, and the real crystal can absorb light below these onsets.", "The onsets share the error of HSE06's gap. In our tests on 19 crystals other than halides to which it gave over 6 eV, HSE06 missed the measured gap, mostly an edge of absorption, by 0.65 eV on average, and was usually too narrow.", "The remaining notes are on the crystal's structure and ground state.", "A measured crystal that otherwise matches it is reported with a distortion to a lower symmetry, which the calculated one lacks.", "Nd is calculated as trivalent, with its 4f electrons held in the core, so their moment and levels are left out. Its PAW file is pslibrary's, regenerated with an added f projector that was set by agreement with VASP.", "The gap in r²SCAN is usually too narrow, but the 4f levels that are left out, above all Pr's and Tb's, can really lie inside a wide gap, and make the real one narrower still."], "structure": {"cell": {"a": 13.096, "b": 8.821, "c": 9.053}, "sites": [["Nd", "4h", 0, 0.223, 0.1903], ["P", "4e", 0.2042, 0, 0], ["P", "4f", 0.1743, 0.5, 0], ["P", "4h", 0, 0.1856, 0.754], ["P", "8i", 0.1642, 0.2638, 0.5504], ["O", "4h", 0, 0.0327, 0.6866], ["O", "4h", 0, 0.2097, 0.9152], ["O", "8i", 0.0938, 0.2854, 0.6886], ["O", "8i", 0.1129, 0.2736, 0.4069], ["O", "8i", 0.1197, 0.4187, 0.1184], ["O", "8i", 0.1507, 0.0872, 0.1155], ["O", "8i", 0.2172, 0.1091, 0.5865], ["O", "8i", 0.2462, 0.3876, 0.5828]], "relaxed_in": "r²SCAN", "starting_structure": "a measured one from the Crystallography Open Database"}, "values": {"refractive_index_at_long_wavelengths": 1.6, "electronic_permittivity": 2.56, "refractive_index_at_589_nm": 1.61, "refractive_index_at_589_nm_by_polarisation": {"along a": 1.6, "along b": 1.61, "along c": 1.63}, "birefringence_at_long_wavelengths": 0.022, "birefringence_at_589_nm": 0.022, "abbe_number": 79, "onset_of_direct_absorption_at_1_per_μm_eV": 8.12, "onset_above_band_gap_eV": 0.62, "onset_of_direct_absorption_at_10_per_μm_eV": 8.59, "direct_absorption_at_589_nm_per_μm": 0, "efficiency_of_an_ideal_solar_cell_0.5_μm_thick_by_direct_absorption_percent": 0.0}, "measured": ["Measured on NdP5O14 (P21/c): refractive index 1.62 (single crystal)."], "ground_state": {"method": "r²SCAN", "program": "our DFT code", "energy_above_hull_meV_per_atom": 0, "magnetic_order_without_4f_moments": "none"}, "notes_on_the_results": {"notes": ["Every transition is moved up by 1.20 eV, which makes the least direct gap 7.51 eV, as in HSE06. That is also its band gap.", "The transition across r²SCAN's least direct gap, at Γ, is forbidden or nearly so: its Kane energy 2|p|²/m is under 0.01 eV. The first transition at that point whose mean Kane energy is 1 eV or more lies 0.92 eV higher.", "Direct absorption that is under 1 per μm, but can still matter in a thick piece, begins at the least direct gap of 7.51 eV.", "Some polarisation reaches 1 per μm at 8.08 eV, and at 8.26 eV all of them do, a spread of 0.17 eV. By axis, it is first reached at 8.26 eV along a, 8.08 eV along b and 8.21 eV along c.", "Up to 15 eV, the mean ε₂, smoothed by 0.1 eV, has a peak of 3.4 at 10.8 eV."]}, "run_times": {"this_property": ["Our DFT code, HSE06 single point with band energies (80 atoms, 4 k-points, bands at 4 k-points): 8.3 min on 32 vCPUs (Intel Xeon).", "Our DFT code, r²SCAN single point with independent-particle optics (80 atoms, 24 k-points, 503 bands, k·p interpolation between the k-points): 4.6 min on 16 vCPUs (Intel Xeon).", "Our DFT code, r²SCAN single point with independent-particle optics (80 atoms, 24 k-points, 1 k-point for the optics, 177 empty bands): 44 s on 16 vCPUs (AMD EPYC).", "Together these used 5.8 vCPU-hours."]}}